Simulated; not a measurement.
{"formula": "Pb3BiV3O12", "space_group": "Cc", "property": "the gap in a hybrid made for molecules, with unscreened exchange at long range", "method": {"name": "a long-range corrected hybrid, starting from the crystal as relaxed in r²SCAN", "program": "dft", "settings": {"hybrid": "CAM-B3LYP"}, "run_in": "CAM-B3LYP", "as_run": ["The DFT code calculated the crystal as relaxed in r²SCAN, with no atom moved, in CAM-B3LYP, which has 19% exact exchange at short range and 65% at long range, with parameters fitted to molecules."], "in_general": "CAM-B3LYP (Yanai et al., 2004) and LC-ωPBE (Vydrov and Scuseria, 2006) lack a crystal's screening. Spin–orbit coupling and zero-point motion are left out. Allowing for those, in our tests CAM-B3LYP's gaps were 1 to 3 eV too wide in semiconductors and main-group oxides, and LC-ωPBE's 4 to 5, reaching 5 and 7 with partly filled d shells. CAM-B3LYP was within about 1 eV in alkali halides and alkaline-earth fluorides. The DFT code gives the levels and the moments. Our own scripts find the band edges, taking levels between the k-mesh's points from a like hybrid of shorter range.", "caveats": ["Spin–orbit coupling, which is left out, may narrow this gap. In our tests on 266 insulators with bismuth, pooled over methods from PBE and r²SCAN to hybrids and G₀W₀, it took 0.45 eV off the gap in the median, and up to 1.7.", "The real crystal is cubic, with Pb and Bi mixed on one site. This is an ordered model of it."]}, "notes": ["The DFT code calculated the crystal as relaxed in r²SCAN, with no atom moved, in CAM-B3LYP, which has 19% exact exchange at short range and 65% at long range, with parameters fitted to molecules."], "values": {"band_gap_by_CAM-B3LYP_in_eV": 6.64}, "structure": {"cell": {"a": 10.793, "b": 15.259, "c": 9.339, "beta": 125.29}, "sites": [["Pb", "4a", 0, -0.0011, 0], ["Pb", "4a", 0.0828, 0.4217, 0.3463], ["Pb", "4a", 0.0958, 0.2506, 0.6848], ["Bi", "4a", 0.3375, 0.1646, 0.3456], ["V", "4a", 0.2526, 0.3719, 0.0987], ["V", "4a", 0.3135, 0.0628, 0.9693], ["V", "4a", 0.4429, 0.3104, 0.7148], ["O", "4a", 0.0514, 0.1165, 0.1912], ["O", "4a", 0.068, 0.3469, 0.9228], ["O", "4a", 0.1491, 0.0799, 0.7709], ["O", "4a", 0.2529, 0.3288, 0.5703], ["O", "4a", 0.2594, 0.4041, 0.2769], ["O", "4a", 0.2826, 0.0776, 0.1304], ["O", "4a", 0.3141, 0.4564, 0.037], ["O", "4a", 0.3626, 0.2798, 0.1536], ["O", "4a", 0.3806, 0.0427, 0.4876], ["O", "4a", 0.4449, 0.1335, 0.9941], ["O", "4a", 0.4794, 0.2067, 0.6742], ["O", "4a", 0.4879, 0.3211, 0.9214]], "relaxed_in": "r²SCAN", "starting_structure": "a calculated one from the Materials Project"}, "notes_on_the_results": {"notes": ["Band gap (CAM-B3LYP): 6.64 eV, indirect, from the zone-boundary point k = (1, 0, −0.5) to a point near k = (0, 0.5, 0). The least direct gap is 6.78 eV, at a point near k = (0.03, 1, −0.43). Spin–orbit coupling, which is left out, may narrow this gap. In our tests on 266 insulators with bismuth, pooled over methods from PBE and r²SCAN to hybrids and G₀W₀, it took 0.45 eV off the gap in the median, and up to 1.7. r²SCAN's own gap is 2.87 eV, and its least direct gap is 2.97 eV. Here k is in the reciprocal axes of the conventional cell."]}, "run_times": {"this_calculation": ["CAM-B3LYP single point (38 atoms, 3×3×3 k-mesh): 6.0 min on 32 vCPUs (Intel Xeon).", "The DFT code, double-range-separated hybrid single point with band energies (38 atoms, 3×3×3 k-mesh, bands at 7 k-points): 7.8 min on 32 vCPUs (AMD EPYC).", "Together these used 7.4 vCPU-hours."]}}